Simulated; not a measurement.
{"formula": "TlAsSe2", "space_group": "P2_1/c", "property": "relaxed structure and ground state", "method": {"name": "RPBE", "program": "dft", "in_general": "The crystal is relaxed with density functional theory in a plane-wave PAW code, using RPBE, a GGA functional, with spin. DFT starts from a learned potential's guess (PET-MAD or PET-OMat) where that lies near the starting structure, and from the starting structure too where the guess goes far. A few collinear magnetic orders are tried wherever a moment survives, and the relaxation keeps the starting symmetry unless such an order lowers it. All this is at 0 K, for perfectly ordered crystals, without zero-point energy, spin–orbit coupling, a Hubbard U or long-range dispersion forces.", "caveats": ["Spin–orbit coupling, which is left out, may narrow this gap. In our tests on 202 insulators with thallium, pooled over methods from PBE and r²SCAN to hybrids and G₀W₀, it took 0.15 eV off the gap in the median, and up to 1.0."]}, "values": {"volume_Å3_per_atom": 41.43, "density_g_per_cm3": 4.38, "formation_energy_eV_per_atom": -0.246, "band_gap_eV": 1.58, "least_direct_gap_eV": 1.58, "magnetic_order": "none"}, "structure": {"cell": {"a": 6.779, "b": 30.912, "c": 13.623, "beta": 111.75}, "sites": [["Tl", "4e", 0.2403, 0.1905, 0.265], ["Tl", "4e", 0.1423, 0.5628, 0.6357], ["Tl", "4e", 0.1671, 0.0676, 0.6291], ["Tl", "4e", 0.4557, 0.1756, 0.9804], ["As", "4e", 0.0271, 0.7343, -0.0012], ["As", "4e", 0.1517, 0.7051, 0.7597], ["As", "4e", 0.4026, 0.5299, 0.3477], ["As", "4e", 0.4038, 0.0317, 0.3644], ["Se", "4e", -0.2065, 0.7081, 0.7503], ["Se", "4e", -0.0129, 0.6891, 0.4849], ["Se", "4e", 0.2399, 0.0382, 0.1594], ["Se", "4e", 0.2425, 0.5373, 0.1481], ["Se", "4e", 0.3653, 0.0455, 0.8756], ["Se", "4e", 0.3589, 0.5438, 0.8905], ["Se", "4e", 0.6564, 0.2201, 0.5474], ["Se", "4e", 0.2193, 0.723, 0.1964]], "relaxed_in": "RPBE", "starting_structure": "a measured one from the Crystallography Open Database", "before_relaxation": {"space_group": "P2_1/c", "cell": {"a": 6.243, "b": 23.633, "c": 12.356, "beta": 106.66}, "sites": [["Tl", "4e", 0.0498, 0.1782, 0.2779], ["Tl", "4e", 0.1452, 0.5642, 0.6038], ["Tl", "4e", 0.152, 0.0743, 0.6166], ["Tl", "4e", 0.3366, 0.1716, 0.9951], ["As", "4e", 0.2152, 0.7027, 0.0051], ["As", "4e", 0.3765, 0.6894, 0.7474], ["As", "4e", 0.4101, 0.554, 0.3598], ["As", "4e", 0.4202, 0.0562, 0.3914], ["Se", "4e", 0.0105, 0.6903, 0.7627], ["Se", "4e", 0.1473, 0.6957, 0.4812], ["Se", "4e", 0.2256, 0.065, 0.1639], ["Se", "4e", 0.2292, 0.5674, 0.1479], ["Se", "4e", 0.3398, 0.0442, 0.8714], ["Se", "4e", 0.345, 0.5416, 0.885], ["Se", "4e", 0.4364, 0.1938, 0.5487], ["Se", "4e", 0.4432, 0.7148, 0.2196]]}}, "measured": ["The calculation began from the structure of COD 8100311 (Wacker and Kutoglu, Zeitschrift für Kristallographie - New Crystal Structures, 2003, doi:10.1524/ncrs.2003.218.1.7)."], "notes_on_the_results": {"notes": ["Relaxed TlAsSe₂: space group P2_1/c, 64 atoms in the primitive cell, 41.43 Å³ per atom, 4.38 g/cm³", "Neighbours: Tl1, Tl3 and Tl4 have 4 Se at 3.13 to 3.65 Å [TlSe₄, all to one side, with angles of 65 to 160°; more Se from 3.88 Å]. Tl2 has 4 Se at 3.18 to 3.44 Å [TlSe₄, all to one side, with angles of 72 to 161°; 1 more Se at 3.97 Å]. As1, As2 and As3 have 3 Se at 2.38 to 2.54 Å [AsSe₃ trigonal pyramid]. As4 has 3 Se (1 at 2.39, 1 at 2.47 and 1 at 2.60 Å) [AsSe₃ trigonal pyramid]. Se1 has 1 As at 2.39 Å and 2 Tl at 3.13 and 3.15 Å. Se2 has 1 As at 2.38 Å and 3 Tl (1 at 3.17, 1 at 3.23 and 1 at 3.65 Å). Se3, Se4 and Se7 have 2 As at 2.47 to 2.60 Å (90 to 98° apart) and 1 Tl at 3.18 to 3.49 Å. Se5 and Se6 have 1 As at 2.39 Å and 3 Tl at 3.19 to 3.55 Å. Se8 has 2 As at 2.49 and 2.54 Å (99° apart) and 2 Tl at 3.49 and 3.64 Å.", "The strongest bonds, judged by their lengths, form layers and chains, and the shortest contact between those is As–Se at 3.15 Å. That joins two of one kind of part, and not parts of different kinds.", "DFT ends in this structure from the starting structure. From a learned potential's guess it ends with 60 of the 64 atoms over 0.15 Å from their places here, by up to 0.71 Å for Tl. That is 61 meV lower for all 64 atoms together.", "Formation energy: −0.246 eV per atom, from hcp Tl (space group P6_3/mmc), grey As (space group R-3m) and trigonal Se (space group P3_121).", "Magnetism: no moments survive from a start with parallel spins.", "Band gap (RPBE): 1.58 eV, direct, at the zone-boundary point k = (0.5, 0, 0). Spin–orbit coupling, which is left out, may narrow this gap. In our tests on 202 insulators with thallium, pooled over methods from PBE and r²SCAN to hybrids and G₀W₀, it took 0.15 eV off the gap in the median, and up to 1.0. Here k is in the reciprocal axes of the conventional cell."]}, "run_times": {"this_calculation": ["The learned potential PET-MAD, first guess at the structure, which DFT may not use (64 atoms): 17 s on 4 vCPUs (Intel Xeon).", "RPBE single point, 2 runs (64 atoms, 8 k-points, spin-polarised): 40 s to 1.9 min each on 16 vCPUs.", "RPBE relaxation, 7 runs (64 atoms): from 24 s (6 k-points, 2 steps) to 5.9 min (8 k-points, 21 steps) on 16 vCPUs, summing to 16 min.", "RPBE single point with band energies, 3 runs (64 atoms, 6 k-points): from 63 s (bands at 24 k-points) to 2.1 min (bands at 41 k-points) on 16 vCPUs, summing to 4.4 min.", "Together these used 6.0 vCPU-hours."]}}